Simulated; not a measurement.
{"formula": "RuBrCl2", "space_group": "Ama2", "property": "electric field gradients and quadrupole couplings", "method": {"name": "r²SCAN+rVV10", "program": "dft", "known_error": "In our tests on 74 crystals, none a known magnet or with a U, 83 quadrupole couplings lay typically 10% from the measured ones, but small ones can be far off, and in four salts with nearly degenerate d orbitals Fe's Mössbauer splittings were mostly 1.6 to 3 times too large."}, "notes": ["The gradients are for atoms at rest. Vzz is the tensor's principal value of largest size. A coupling is the size of eQVzz/h, for the isotope's tabulated quadrupole moment Q (Stone, IAEA, INDC(NDS)-0833, 2021). A site's number counts its element's sites in the structure's order.", "The gradients are those of the magnetic state, whose order, uneven filling of the orbitals or slight distortion can give a site a gradient or an asymmetry that the structure's symmetry forbids. Where it makes a site's atoms differ, the largest is given. An NQR line leaves out the hyperfine field of that order, which would split it.", "The remaining notes are on the crystal's structure and ground state.", "Without a U, r²SCAN+rVV10 can turn an insulating oxide or halide with moments into a metal.", "r²SCAN+rVV10 can give a metal moments that are too large, or that the real one lacks, and can choose the wrong order."], "caution": "Some of these results are doubtful; see the notes after them.", "values": {"sites": {"Ru": {"Vzz_1e21_V_per_m2": 9.94, "asymmetry": 0.03, "isotope": "101Ru", "quadrupole_coupling_size_MHz": 111, "highest_NQR_line_MHz": 33.1}, "Br": {"Vzz_1e21_V_per_m2": -39.1, "asymmetry": 0.3, "isotope": "79Br", "quadrupole_coupling_size_MHz": 292, "highest_NQR_line_MHz": 148}, "Cl1": {"Vzz_1e21_V_per_m2": -17.9, "asymmetry": 0.19, "Vzz_axis": "at 90° to its shortest bond (to Ru)", "isotope": "35Cl", "quadrupole_coupling_size_MHz": 35.4, "highest_NQR_line_MHz": 17.8}, "Cl2": {"Vzz_1e21_V_per_m2": -18.1, "asymmetry": 0.16, "Vzz_axis": "along c", "isotope": "35Cl", "quadrupole_coupling_size_MHz": 35.8, "highest_NQR_line_MHz": 18.0}}}, "structure": {"cell": {"a": 5.674, "b": 6.135, "c": 10.837}, "sites": [["Ru", "4a", 0, 0, 0], ["Br", "4b", 0.25, 0.1693, 0.1612], ["Cl", "4b", 0.25, 0.1564, 0.8487], ["Cl", "4b", 0.25, 0.1937, 0.4985]], "relaxed_in": "r²SCAN+rVV10", "starting_structure": "a calculated one from the Open Quantum Materials Database"}, "ground_state": {"method": "r²SCAN+rVV10", "program": "dft", "energy_above_hull_meV_per_atom": 9, "magnetic_order": "ferromagnetic"}, "notes_on_the_results": {"notes": ["By Löwdin's projections, Cl1's p orbital along the axis of Vzz holds 1.95 electrons, and the two across it 1.67 each on average; Cl2's p orbital along the axis of Vzz holds 1.95 electrons, and the two across it 1.66 each on average. These counts move charge from anions to cations, so they compare only between sites with like neighbours, and to about 0.03 electron. In our tests such counts followed large changes of a gradient, but not always those of about 10%.", "At Ru and Br, a coarser mesh of k-points may change the gradient by up to a quarter, or by 0.04 × 10²¹ V/m² where it is small."]}, "run_times": {"this_property": ["r²SCAN+rVV10 single point with electric field gradients, 2 runs (8 atoms, spin-polarised): 80 s (1,024 k-points) and 2.1 min (2,200 k-points) on 16 vCPUs (Intel Xeon).", "r²SCAN+rVV10 single point (8 atoms, 504 k-points, spin-polarised): 23 s on 16 vCPUs (AMD EPYC).", "Together these used 61 vCPU-minutes."]}}